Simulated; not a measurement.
{"formula": "Cu2Ag3Au3", "space_group": "Immm", "property": "plasma frequency and Fermi velocity", "method": {"name": "r²SCAN", "program": "The DFT code and BoltzTraP2 26.3.1", "known_error": "In our tests on 28 metals, its plasma frequencies missed the measured ones by 13% in the median and were mostly too high, most of all in the magnets Fe and FeSn, at 1.7 and 2.6 times the measured."}, "notes": ["BoltzTraP2 interpolated the bands from 711 irreducible k-points. The sums over the Fermi surface are at 300 K, without spin–orbit coupling. The plasma frequency is Drude's, unscreened. All electrons are taken to have one mean free path λ, which isn't calculated. Correlations that make electrons heavier are left out."], "structure": {"cell": {"a": 4.112, "b": 4.081, "c": 15.181}, "sites": [["Cu", "4i", 0, 0, 0.2502], ["Ag", "2a", 0, 0, 0], ["Ag", "4j", 0.5, 0, 0.3648], ["Au", "2c", 0.5, 0.5, 0], ["Au", "4j", 0.5, 0, 0.1385]], "relaxed_in": "r²SCAN", "starting_structure": "a calculated one from the Alexandria database"}, "values": {"plasma_frequency_eV": 7.76, "rms_fermi_velocity_1e5_m_per_s": 11.8, "resistivity_times_mean_free_path_1e-16_ohm_m2": 9.97, "lowest_plasma_frequency_eV": 7.42, "highest_plasma_frequency_eV": 8.1, "resistivity_times_mean_free_path_along_best_axis_1e-16_ohm_m2": 9.32, "resistivity_times_mean_free_path_along_worst_axis_1e-16_ohm_m2": 10.6}, "ground_state": {"method": "r²SCAN", "program": "dft", "energy_above_hull_meV_per_atom": 27, "magnetic_order": "none"}, "notes_on_the_results": {"notes": ["The plasma frequency is 8.10 eV along c, 7.76 along b and 7.42 along a, with a root mean square of 7.76. On their own k-mesh, these sums have 0.26 states per eV and atom at the Fermi level.", "The resistivity times λ is 9.32 × 10⁻¹⁶ Ω m² along c, 10.1 along b and 10.6 along a, with a harmonic mean of 9.97."]}, "run_times": {"this_property": ["r²SCAN single point with band energies (8 atoms, 392 k-points, bands at 110 k-points): 23 s on 4 vCPUs (AMD EPYC).", "r²SCAN single point with band energies, 4 runs (8 atoms, 392 k-points): from 11 s (bands at 278 k-points) to 20 s (bands at 711 k-points) on 16 vCPUs (AMD EPYC), summing to 59 s.", "BoltzTraP2, band interpolation and Boltzmann transport, 3 runs (8 atoms, 6 bands): from 15 s (110 irreducible k-points) to 19 s (711 irreducible k-points) on 4 vCPUs (AMD EPYC), summing to 50 s.", "Together these used 21 vCPU-minutes."]}}